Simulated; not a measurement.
{"formula": "Gd2GeCl2", "space_group": "P-3m1", "property": "band gap", "method": {"name": "HSE06, without phonons or spin–orbit coupling", "program": "dft", "known_error": "In our tests on 27 semiconductors to which it gave under 1 eV, HSE06 missed the measured gap by 0.2 eV on average."}, "notes": ["Whether the gap is direct is judged in the zone of the magnetic cell, which is twice as large as the crystal's primitive cell and folds its bands.", "HSE06 with spin–orbit coupling isn't set up here for magnets.", "The remaining notes are on the crystal's structure and ground state.", "r²SCAN+rVV10 can choose the wrong magnetic order, or give one to a crystal that really has none."], "values": {"band_gap_eV": 0.45, "gap_type": "direct", "least_direct_gap_eV": 0.45, "band_gap_with_spin_orbit_eV": null}, "structure": {"cell": {"a": 4.123, "c": 9.106}, "sites": [["Gd", "2d", "1/3", "2/3", 0.1794], ["Ge", "1a", 0, 0, 0], ["Cl", "2d", "1/3", "2/3", 0.6513]], "relaxed_in": "r²SCAN+rVV10", "starting_structure": "a calculated one, made by putting other elements into a structure from the Materials Project or the Crystallography Open Database and relaxing it with the learned potential PET-OMat"}, "ground_state": {"method": "r²SCAN+rVV10", "program": "dft", "energy_above_hull_meV_per_atom": 0, "band_gap_eV": 0.29, "magnetic_order": "antiferromagnetic"}, "run_times": {"this_property": ["HSE06 single point with band energies, 3 runs (10 atoms, 45 k-points, spin-polarised): from 40 s (bands at 8 k-points) to 76 s (bands at 9 k-points) on 16 vCPUs, summing to 3.0 min.", "PBEsol+U single point, 2 runs (10 atoms, 8 k-points, spin-polarised): 4 to 5 s each on 4 vCPUs (AMD EPYC).", "PBEsol+U search for the lowest filling of the orbitals (10 atoms, 8 k-points, spin-polarised, light settings): 15 s on 4 vCPUs (AMD EPYC).", "Together these used 50 vCPU-minutes."]}}